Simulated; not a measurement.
{"formula": "TlYGeCl6", "space_group": "P312", "property": "band gap under pressure", "method": {"name": "r²SCAN+rVV10, from cells of slightly less and more volume with the shape and atoms relaxed, at 0 K", "program": "dft", "known_error": "In our tests of r²SCAN on nine mostly stiff crystals without moments, the gap's dE/d ln V was on average 1.0 eV from the measured one and its dE/dP 7 meV per GPa, though a soft crystal's error per GPa can be many times that."}, "notes": ["The slopes leave out spin–orbit coupling, which can change them.", "The remaining notes are on the crystal's structure and ground state.", "The gap of a halide in r²SCAN+rVV10 is typically 25 to 35% too narrow, by our tests.", "With spin–orbit coupling a gap in r²SCAN+rVV10 is usually too narrow, so it needn't be nearer the real one than the gap without."], "values": {"gap_slope_with_pressure_meV_per_GPa": -70.5, "gap_slope_with_log_volume_eV": 1.17, "least_direct_gap_slope_with_log_volume_eV": 1.01, "hydrostatic_bulk_modulus_GPa": 16.5}, "structure": {"cell": {"a": 6.925, "c": 6.597}, "sites": [["Tl", "1a", 0, 0, 0], ["Y", "1d", "1/3", "2/3", 0.5], ["Ge", "1f", "2/3", "1/3", 0.5], ["Cl", "6l", 0.002, 0.376, 0.2712]], "relaxed_in": "r²SCAN+rVV10", "starting_structure": "a calculated one from the Alexandria database"}, "ground_state": {"method": "r²SCAN+rVV10", "program": "dft", "energy_above_hull_meV_per_atom": 53, "band_gap_eV": 3.96, "band_gap_with_spin_orbit_eV": 3.75, "magnetic_order": "none"}, "notes_on_the_results": {"notes": ["With 2% less and more volume (steps of 0.02 in ln V), and the shape and atoms relaxed, the pressure changes by +0.35 and −0.31 GPa, which is a bulk modulus of 16.5 GPa. Each 1% of volume changes a by 0.05% and c by 0.91%.", "The r²SCAN+rVV10 gap changes by −24 meV when squeezed and by +22 meV when stretched, so dE/d ln V is 1.17 eV and dE/dP is −70.5 meV per GPa.", "The least direct gap changes by −22 meV when squeezed and by +19 meV when stretched, so its dE/d ln V is 1.01 eV and its dE/dP is −61.1 meV per GPa."]}, "run_times": {"this_property": ["r²SCAN+rVV10 relaxation in a fixed cell, 5 runs (9 atoms, 150 k-points): from 8 s (1 step) to 14 s (4 steps) on 16 vCPUs, summing to 54 s.", "r²SCAN+rVV10 single point with band energies, 3 runs (9 atoms, 4×4×4 k-mesh, bands at 35 k-points): 17 s each on 4 vCPUs (Intel Xeon), summing to 51 s.", "Together these used 18 vCPU-minutes."]}}